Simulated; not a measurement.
{"formula": "(H3O)Al(H5O2)F5·2H2O", "space_group": "Pc", "property": "band gap under pressure", "method": {"name": "r²SCAN+rVV10, from cells of slightly less and more volume with the shape and atoms relaxed, at 0 K", "program": "dft", "known_error": "In our tests of r²SCAN on nine mostly stiff crystals without moments, the gap's dE/d ln V was on average 1.0 eV from the measured one and its dE/dP 7 meV per GPa, though a soft crystal's error per GPa can be many times that."}, "notes": ["Its molecules, chains or layers are only weakly bound to one another, so the modulus, and any slope per GPa, is rough.", "The remaining notes are on the crystal's structure and ground state.", "The gap in r²SCAN+rVV10 is typically 20 to 30% too narrow, by our tests."], "values": {"gap_slope_with_pressure_meV_per_GPa": 39.9, "gap_slope_with_log_volume_eV": -1.41, "least_direct_gap_slope_with_log_volume_eV": -2.84, "hydrostatic_bulk_modulus_GPa": 35.3}, "structure": {"cell": {"a": 7.798, "b": 3.635, "c": 13.51, "beta": 108.46}, "sites": [["Al", "2a", -0.0009, 0.017, 0.0008], ["O", "2a", 0.1544, 0.3878, 0.7855], ["O", "2a", 0.4704, 0.3087, 0.1751], ["O", "2a", 0.5001, 0.3542, 0.4966], ["O", "2a", 0.5375, 0.3173, 0.8339], ["O", "2a", 0.8506, 0.3864, 0.216], ["H", "2a", 0.1671, 0.2188, 0.7307], ["H", "2a", 0.1678, 0.2412, 0.8497], ["H", "2a", 0.3463, 0.2109, 0.1543], ["H", "2a", 0.3911, 0.2003, 0.4792], ["H", "2a", 0.4849, 0.4365, 0.1142], ["H", "2a", 0.5065, 0.4831, 0.7632], ["H", "2a", 0.5217, 0.4548, 0.8956], ["H", "2a", 0.606, 0.1915, 0.519], ["H", "2a", 0.6623, 0.2133, 0.8515], ["H", "2a", 0.8336, 0.2431, 0.1509], ["H", "2a", 0.8326, 0.2178, 0.2692], ["H", "2a", 1.003, 0.4964, 0.251], ["F", "2a", 0.1501, 0.0231, 0.1316], ["F", "2a", 0.1887, 0.0199, 0.952], ["F", "2a", 0.8067, 0.0243, 0.0477], ["F", "2a", 0.8437, 0.0244, 0.8693], ["F", "2a", 0.9975, 0.4809, 0.4997]], "relaxed_in": "r²SCAN+rVV10", "starting_structure": "a calculated one from the Materials Project"}, "ground_state": {"method": "r²SCAN+rVV10", "program": "dft", "energy_above_hull_meV_per_atom": 0, "band_gap_eV": 7.05, "magnetic_order": "none"}, "notes_on_the_results": {"notes": ["With 2% less and more volume (steps of 0.02 in ln V), and the shape and atoms relaxed, the pressure changes by +0.73 and −0.68 GPa, which is a bulk modulus of 35.3 GPa. Each 1% of volume changes a by 0.23%, b by 0.28% and c by 0.32%, and the angles too.", "The r²SCAN+rVV10 gap changes by +28 meV when squeezed and by −28 meV when stretched, so dE/d ln V is −1.41 eV and dE/dP is 39.9 meV per GPa.", "The least direct gap changes by +56 meV when squeezed and by −58 meV when stretched, so its dE/d ln V is −2.84 eV and its dE/dP is 80.5 meV per GPa."]}, "run_times": {"this_property": ["r²SCAN+rVV10 relaxation in a fixed cell, 7 runs (46 atoms, 120 k-points): from 28 s (1 step) to 67 s (6 steps) on 16 vCPUs (AMD EPYC), summing to 5.6 min.", "r²SCAN+rVV10 single point with band energies, 3 runs (46 atoms, 24 k-points, bands at 40 k-points): 13 to 17 s each on 16 vCPUs (AMD EPYC), summing to 43 s.", "Together these used 1.7 vCPU-hours."]}}